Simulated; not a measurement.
{"formula": "Na2CmF6", "space_group": "P-3", "property": "Bader charges", "method": {"name": "r²SCAN, with Bader's analysis of the density", "program": "our DFT code", "known_error": "In our tests on over 100 crystals, our DFT code's and VASP's mean charges of an element differed by 0.01 e in the median, and by about 0.3 e at most, in perchlorates, where our DFT code's match a calculation with all the electrons."}, "notes": ["A Bader charge is not an oxidation state: in a salt it's usually smaller, and in an alloy it also counts how the atoms share the space.", "Our own script averages the atoms' charges, and gives any maximum of the density on a bond between two like atoms of a non-metal or metalloid to those atoms.", "The values leave out spin–orbit coupling.", "The remaining notes are on the crystal's structure and ground state.", "Nearly all the compounds of Cm from which the hull is built are copies of like elements' compounds, so a missing competing phase is likelier than usual.", "A partly filled 5f shell has several states in r²SCAN, and a calculation can end in one that is up to 0.1 eV per atom above the lowest, with another gap and another ranking of the magnetic orders.", "The ground state's moments on curium are the spins alone, without the orbital moments that spin–orbit coupling brings. The real moments on curium, and their order, may be quite different, or they may vanish.", "r²SCAN puts the filled 5f levels of curium too high and the empty ones too low, so the real gap may be much wider than r²SCAN's, as it was by 1.5 to 2 eV in our tests of three dioxides.", "r²SCAN can choose the wrong magnetic order, or give one to a crystal that really has none."], "structure": {"cell": {"a": 6.021, "c": 7.085}, "sites": [["Na", "1a", 0, 0, 0], ["Na", "1b", 0, 0, 0.5], ["Na", "2d", "1/3", "2/3", 0.1335], ["Cm", "2d", "1/3", "2/3", 0.6474], ["F", "6g", 0.0723, 0.3879, 0.391], ["F", "6g", 0.0847, 0.3781, 0.8529]], "relaxed_in": "r²SCAN", "starting_structure": "a guess, made by putting other elements into another crystal's structure, with its cell estimated from like compounds, by learned potentials and a fit to DFT's volumes"}, "values": {"mean_charges_e": {"Na": 0.91, "Cm": 2.65, "F": -0.75}, "mean_basin_volumes_Å3": {"Na": 8.2, "Cm": 13.9, "F": 13.5}}, "ground_state": {"method": "r²SCAN", "program": "our DFT code", "energy_above_hull_meV_per_atom": 0, "magnetic_order": "ferromagnetic"}, "run_times": {"this_property": ["Our DFT code, r²SCAN single point with Bader charges (18 atoms, 192 k-points, spin-polarised): 38 s on 16 vCPUs (Intel Xeon)."]}}